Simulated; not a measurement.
{"formula": "(NH4)2PaF7", "space_group": "P2_1/c", "property": "effective masses", "method": {"name": "r²SCAN+rVV10 without spin–orbit coupling or phonons, as the bare bands' conductivity masses, averaged over each edge's carriers at 300 K", "program": "The DFT code and BoltzTraP2 26.3.1"}, "notes": ["A carrier's mass is the harmonic mean over directions.", "The distance to the next band is the least at one k-point, among the states within 0.1 eV of the edge.", "A density-of-states mass gives the effective density of states at 300 K, and can lie under the conductivity mass where a band isn't parabolic.", "Values are capped at 50 mₑ. A heavier mass is only rough, and the interpolation's noise can make it far too light.", "In reality an actinide's 5f bands are much changed by spin–orbit coupling and by correlation, which are left out, so the figures for any edge that is made of them are only a rough guide.", "Coordinates of k are in the reciprocal axes of the conventional cell.", "The remaining notes are on the crystal's structure and ground state.", "Few compounds of Pa have been made, so a missing competing phase is likelier than usual.", "Where empty 5f levels set the gap, that in r²SCAN+rVV10 can be far narrower than a hybrid functional's, and we haven't tested it against measurement.", "With spin–orbit coupling a gap in r²SCAN+rVV10 is usually too narrow, so it needn't be nearer the real one than the gap without."], "caution": "Some of these results are doubtful; see the notes after them.", "structure": {"cell": {"a": 8.069, "b": 6.838, "c": 11.717, "beta": 90.36}, "sites": [["N", "4e", 0.0567, 0.0356, 0.3283], ["N", "4e", 0.4355, 0.5162, 0.1698], ["H", "4e", 0.0287, 0.5578, 0.1085], ["H", "4e", -0.0012, 0.0504, 0.2508], ["H", "4e", 0.1082, 0.6015, 0.8342], ["H", "4e", 0.1489, 0.1384, 0.336], ["H", "4e", 0.3491, 0.5937, 0.2157], ["H", "4e", 0.3756, 0.0918, 0.6252], ["H", "4e", 0.5203, 0.0422, 0.7262], ["H", "4e", 0.4951, 0.6105, 0.1164], ["Pa", "4e", 0.2473, 0.5246, 0.4951], ["F", "4e", 0.0001, 0.5781, 0.5943], ["F", "4e", 0.1856, 0.2461, 0.0783], ["F", "4e", 0.2016, 0.6652, 0.019], ["F", "4e", 0.2065, 0.6638, 0.3246], ["F", "4e", 0.3156, 0.1923, 0.8657], ["F", "4e", 0.3284, 0.5786, 0.6673], ["F", "4e", 0.4911, 0.6647, 0.4551]], "relaxed_in": "r²SCAN+rVV10", "starting_structure": "a measured one from the Crystallography Open Database"}, "values": {"electron_mass_mₑ": "over 50", "electron_masses_by_direction_mₑ": {"along a": 19, "along c": "over 50", "along b": "over 50"}, "electron_density_of_states_mass_mₑ": 27, "effective_density_of_conduction_states_at_300_K_per_cm3": 3.5e+21, "conduction_bottom_at": "Γ", "distance_to_the_next_conduction_band_eV": 0.0, "hole_mass_mₑ": 8.4, "hole_masses_by_direction_mₑ": {"along b": 4.6, "at 6° from a": 8.1, "at 6° from the normal to the ab plane": "over 50"}, "hole_density_of_states_mass_mₑ": 8.1, "effective_density_of_valence_states_at_300_K_per_cm3": 5.8e+20, "valence_top_at": "zone-boundary point k = (0.5, 0, 0)", "distance_to_the_next_valence_band_eV": 0.0}, "ground_state": {"method": "r²SCAN+rVV10", "program": "dft", "energy_above_hull_meV_per_atom": 0, "magnetic_order": "none"}, "notes_on_the_results": {"notes": ["Electrons, whose edge lies at Γ: 19.0 mₑ along a, 490 along c and 770 along b, with a harmonic mean of 53. Their density-of-states mass, with all bands and valleys, is 26.8 mₑ. At the edge's own wavevector, the next band lies 0.02 eV higher. Among the states within 0.1 eV of the edge, that vertical distance falls to zero.", "Holes, whose edge lies at the zone-boundary point k = (0.5, 0, 0): 4.60 mₑ along b, 8.10 at 6° from a and 58 at 6° from the normal to the ab plane, with a harmonic mean of 8.38. Their density-of-states mass, with all bands and valleys, is 8.10 mₑ. At the edge's own wavevector, the next band lies 0.03 eV lower. Among the states within 0.1 eV of the edge, that vertical distance falls to zero.", "With spin–orbit coupling the conduction bottom is at a point near k = (0.17, 0.5, −0.5), so the electrons' masses may differ from these.", "The remaining notes are on the crystal's structure and ground state.", "The ground state's band edges weren't searched for again with spin–orbit coupling, so its gap with that may be too wide."], "on_the_method": {"known_error": "We have no test on bands as narrow as its electrons' and holes', whose masses depend strongly on the functional, and whose real carriers often hop as small polarons."}}, "run_times": {"this_property": ["r²SCAN+rVV10 single point with band energies, 4 runs (72 atoms, 18 k-points): from 21 s (bands at 30 k-points) to 1.8 min (bands at 320 k-points) on 16 vCPUs (AMD EPYC), summing to 5.0 min.", "BoltzTraP2, band interpolation and Boltzmann transport (72 atoms, 40 bands, 168 irreducible k-points): 7 s on 4 vCPUs (AMD EPYC).", "Together these used 81 vCPU-minutes."]}}